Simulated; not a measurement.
{"formula": "SeS", "space_group": "P1", "property": "lattice thermal conductivity", "of": {"temperature_K": 300}, "method": {"name": "the phonons' Boltzmann equation with three-phonon, four-phonon and isotope scattering, and wave-like tunnelling between branches, on forces from r²SCAN+rVV10", "program": "The DFT code, phono3py 4.13 and FourPhonon 1.3, with our own scripts for the force constants", "known_error": "In our test of r²SCAN+rVV10 near 300 K on 14 crystals of layers or chains, and none of molecules, it was typically a factor of 1.4 from the measured value, and mostly too high."}, "notes": ["Se and S are ordered here on sites with like surroundings, over which a real sample may mix them at random. The conductivity is the ordered model's. Scattering by disorder is left out, so the disordered alloy's may be several times lower, above all where it mixes unlike masses.", "The conductivity is a mean over directions, for the perfect lattice as it is at 0 K, whether or not that survives to this temperature.", "The force constants were fitted to the forces in 296 randomly displaced supercells, with Born charges found by perturbation theory with r²SCAN.", "Across weak bonds the value is the least sure: in three layered crystals, other random supercells moved it by 11 to 24%, and the ratio of the best direction to the worst by up to 37%.", "The strongest bonds set the cubic forces' share, which says little of a loosely held atom.", "The carriers' medians are weighted by the heat that each mode carries, and that of the free path needn't be the product of the other two. These medians follow whichever modes still carry the heat, so more scattering can raise them.", "The carriers' speed along a direction is only its part that way, and the figures that name no direction are of the mean.", "Branches are counted from the lowest at each wavevector.", "The phonons' mesh has 2,023 wavevectors, and a listed mode's share of the heat is that of all its equivalent wavevectors together. The modes nearest Γ also stand for the longer waves that the mesh misses, so their shares, and those of the lowest frequencies, depend on the mesh.", "Tunnelling between branches is in the conductivity, and is left out of the shares of the heat and of the medians.", "An element's sites are numbered in the order in which the structure lists them.", "Wavevectors q are in the reciprocal axes of the conventional cell.", "The remaining notes are on the crystal's structure and ground state.", "The gap in r²SCAN+rVV10 is typically 20 to 30% too narrow, by our tests."], "caution": "Some of these results are doubtful; see the notes after them.", "structure": {"cell": {"a": 4.273, "b": 4.34, "c": 9.434, "alpha": 89.98, "beta": 90.27, "gamma": 118.15}, "sites": [["Se", "1a", 0, 0, 0], ["Se", "1a", 0.0042, 0.0058, 0.5108], ["Se", "1a", 0.7728, 0.2282, 0.1783], ["S", "1a", 0.5772, 0.8123, 0.8314], ["S", "1a", 0.5829, 0.811, 0.3437], ["S", "1a", 0.7697, 0.1977, 0.6795]], "relaxed_in": "r²SCAN+rVV10", "starting_structure": "a guess, made by putting other elements into another crystal's structure, and relaxing or resizing it with learned potentials"}, "values": {"conductivity_W_per_m_K": 1.1, "conductivity_by_axis_W_per_m_K": {"a": 0.6, "b": 0.51, "c": 2.3}, "principal_conductivities_W_per_m_K": [0.48, 0.6, 2.3], "isotopically_pure_conductivity_W_per_m_K": 1.1, "conductivity_in_100_nm_grains_W_per_m_K": 0.94, "conductivity_by_axis_within_one_100_nm_grain_W_per_m_K": {"a": 0.52, "b": 0.45, "c": 1.9}, "frequency_below_which_heat_is_carried_in_100_nm_grains_cm-1": {"50%": 39, "90%": 109}, "percent_of_heat_by_the_lowest_three_branches_in_100_nm_grains": 65, "lattice_thermal_diffusivity_mm2_per_s": 0.77, "isochoric_heat_capacity_MJ_per_m3_K": 1.48, "heat_carriers": {"median_free_path_nm": 9.0, "median_speed_km_per_s": 2.0, "median_lifetime_ps": 4.2, "percent_of_heat_capacity_that_carries_half_the_heat": 1.4}, "heat_carriers_along_the_best_direction": {"median_speed_km_per_s": 1.9, "median_lifetime_ps": 4.4, "percent_of_heat_capacity_that_carries_half_the_heat": 0.88}, "heat_carriers_along_the_worst_direction": {"median_speed_km_per_s": 1.0, "median_lifetime_ps": 4.1, "percent_of_heat_capacity_that_carries_half_the_heat": 0.88}, "frequency_below_which_heat_is_carried_cm-1": {"50%": 34, "90%": 103}, "percent_of_heat_by_frequency_cm-1": {"0 to 20": 20, "20 to 40": 40, "40 to 60": 19, "60 to 80": 7, "80 to 100": 3, "100 to 120": 4, "120 to 140": 1, "over 140": 5}, "percent_of_heat_by_branch": {"1": 23, "2": 18, "3": 30, "4": 10, "5": 5, "6": 3, "7 to 18": 12}, "modes_that_carry_the_most_heat": [{"branch": 3, "at": "q = (0, 0, 1/7)", "equivalent_wavevectors": 2, "frequency_cm-1": 26, "speed_km_per_s": 5.1, "lifetime_ps": 48, "percent_of_heat": 6.4}, {"branch": 1, "at": "q = (1/17, −1/17, 0)", "equivalent_wavevectors": 2, "frequency_cm-1": 3, "speed_km_per_s": 5.5, "lifetime_ps": 14, "percent_of_heat": 2.0}, {"branch": 3, "at": "q = (0, 1/17, 1/7)", "equivalent_wavevectors": 2, "frequency_cm-1": 28, "speed_km_per_s": 4.7, "lifetime_ps": 19, "percent_of_heat": 1.8}, {"branch": 1, "at": "q = (1/17, 0, 0)", "equivalent_wavevectors": 2, "frequency_cm-1": 3, "speed_km_per_s": 4.0, "lifetime_ps": 19, "percent_of_heat": 1.4}, {"branch": 3, "at": "q = (1/17, −1/17, 1/7)", "equivalent_wavevectors": 2, "frequency_cm-1": 30, "speed_km_per_s": 4.7, "lifetime_ps": 14, "percent_of_heat": 1.4}, {"branch": 3, "at": "q = (1/17, 0, −1/7)", "equivalent_wavevectors": 2, "frequency_cm-1": 30, "speed_km_per_s": 4.6, "lifetime_ps": 15, "percent_of_heat": 1.4}, {"branch": 2, "at": "q = (1/17, 0, 0)", "equivalent_wavevectors": 2, "frequency_cm-1": 11, "speed_km_per_s": 2.4, "lifetime_ps": 39, "percent_of_heat": 1.1}, {"branch": 3, "at": "q = (0, 1/17, −1/7)", "equivalent_wavevectors": 2, "frequency_cm-1": 31, "speed_km_per_s": 4.6, "lifetime_ps": 11, "percent_of_heat": 1.0}], "heat_capacity_weighted_anharmonic_linewidth_percent_of_frequency": 4.7, "that_linewidth_without_four_phonon_scattering_percent": 3.2, "cubic_forces_at_classical_thermal_displacements_percent_of_harmonic": 19, "four_phonon_percent_of_heat_carrying_phonons_scattering": 13, "tunnelling_percent_of_conductivity": 13}, "ground_state": {"method": "r²SCAN+rVV10", "program": "dft", "energy_above_hull_meV_per_atom": 42, "magnetic_order": "none"}, "notes_on_the_results": {"notes": ["The direction of the lowest principal value lies 3° from the normal to a and c.", "The conductivity would be 16% higher without four-phonon scattering, and 1% lower in the relaxation-time approximation.", "Our own correction for the longest sound waves, which phono3py's mesh samples poorly, gives 10% of the conductivity.", "The grains' walls are taken to scatter every phonon. The conductivity in grains includes 0.15 W/(m K) of tunnelling, which was calculated again with the walls' scattering added to the modes' widths. The values by axis within one grain include tunnelling.", "Tunnelling isn't calculated again for the mean values without four-phonon scattering and with one isotope of each element, but is held at 0.15 W/(m K).", "By the fitted force constants, the lowest optical mode at Γ is 67 cm⁻¹, with 79% of its kinetic energy on Se (41% on Se2 and 27% on Se1) and 21% on S; and the lowest mode of the waves that double the cell, at q = (1/2, 1/2, 1/2), is 31 cm⁻¹, with 66% of its kinetic energy on Se (49% on Se2 and 13% on Se3) and 34% on S (15% on S3 and 13% on S2). Under 40 cm⁻¹ the fit can be off by tens of cm⁻¹, and can hide a weak instability. A mode can be low because its atoms are heavy, so these shares needn't show which atom is held most loosely.", "At 300 K its phonons are strongly damped. Heat then also shifts their frequencies, which is left out, and can change the value by a third or more.", "A separate calculation of its harmonic spectrum, by frozen waves, found no imaginary mode at its own wavevectors."]}, "run_times": {"this_property": ["Drawing of randomly displaced supercells: 1 s on 4 vCPUs (Intel Xeon).", "r²SCAN+rVV10 single point, 116 runs: from 4 s (30 atoms, 8 k-points) to 23 s (30 atoms, 36 k-points) on 16 vCPUs, summing to 17 min.", "r²SCAN+rVV10 single point, 184 runs: from 11 s (18 atoms, 16 k-points) to 30 s (24 atoms, 12 k-points) on 4 vCPUs, summing to 55 min.", "r²SCAN DFPT permittivity and Born charges with their ground state (6 atoms, 120 k-points, further k-points of its own for the field's response): 23 s on 16 vCPUs (AMD EPYC).", "phono3py and FourPhonon, phonon Boltzmann transport with three-phonon scattering and randomly sampled four-phonon processes, after a fit of force constants to given forces (6 atoms, 2,023 three-phonon q-points): 10 min on 16 vCPUs (AMD EPYC).", "Together these used 11 vCPU-hours."]}}